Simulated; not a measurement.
{"material": "amorphous Si₁₆Sb₁₂Te₄₉S₂₃", "nominal_atomic_percent": {"S": 23.0, "Sb": 12.0, "Si": 16.0, "Te": 49.0}, "how_its_cells_were_made": "A learned potential (a NEP) cooled 6 melts of about 100 atoms (starting temperature 1200 K) at 0.7 K/ps, under 0.3 GPa, and another, PET-MAD, annealed them. VASP, in r²SCAN+rVV10 without spin, then relaxed each glass's atoms and volume at 0 K. The melts were cooled under a load, which was chosen to bring six trial glasses near their measured densities. So fast a quench leaves more disorder than a real glass has, and the composition may really crystallise or unmix.", "cells": 6, "density": {"method": "The volume that VASP's r²SCAN+rVV10 gave after the learned potential's quench.", "known_error": "It was about 4% under the measured density in 32 chalcogenide glasses and films.", "g_per_cm3": 4.39}, "thermal_conductivity": {"method": "Calculated by the harmonic theory of Allen and Feldman, in r²SCAN+rVV10 without spin, by our plane-wave PAW DFT code. That relaxed each cell's atoms again at its volume, to 0.003 eV/Å, and found its force constants by perturbation theory, at 300 eV and Γ. They were interpolated to 4×4×4 wavevectors, with the long-ranged forces of the Born charges. A mode's diffusivity sums its couplings to the others by the heat flux, and we gave that sum's delta function a Gaussian's standard deviation of 0.39 to 0.43 meV, which is four spacings of the lower half of the modes. The modes have Bose–Einstein statistics, and the structure is frozen at every temperature. Anharmonicity, the long free paths of sound waves, any electrons' heat and a film's interfaces are left out.", "known_error": "It usually reads low, and it failed its check on changes. For about 35 chalcogenide glasses and films at room temperature, it gave a median of about 0.75 of the measured value, and 0.6 to 1.15 for eight in ten. Most bulk selenides read about 0.7, as did Ge₂Sb₂Te₅, the best-measured film, while one laboratory's films and two Te-rich glasses mostly read high. It followed the changes among bulk Ge–Ga–Se glasses, but among like tellurides it did worse than assuming none. Other temperatures are unchecked, and many such glasses soften or crystallise below 600 K.", "numerical_tests": "In tests on about ten chalcogenide cells, another k-point moved the value at 300 K by up to 4%, and the recommended 500 eV by about 1% at most. Leaving out the Born charges' forces lowered it by 2 to 6%. VASP's force constants, with our own sum, gave 7% more in one cell. Twice the atoms moved GeSe₂'s by −1 ± 3%.", "cautions": ["Some of these results are doubtful; see the notes after them."], "at_300_k_w_per_m_k": 0.118, "its_standard_error_over_the_cells": 0.002, "by_cell_at_300_k_w_per_m_k": {"1": 0.118, "2": 0.112, "3": 0.12, "4": 0.127, "5": 0.116, "6": 0.115}, "thermal_diffusivity_at_300_k_mm2_per_s": 0.105, "by_temperature_w_per_m_k": {"100 K": 0.109, "150 K": 0.114, "200 K": 0.116, "250 K": 0.117, "300 K": 0.118, "400 K": 0.119, "500 K": 0.119, "600 K": 0.119}, "notes_on_the_results": {"cautions": ["In cells 3 and 4, some interpolated modes away from Γ are imaginary, and are left out.", "In cell 4, halving or doubling the Gaussian changes the value at 300 K by 12%.", "In cell 4, halving or doubling the Gaussian changes the value at 100 K by 13%."]}}, "minimum_thermal_conductivity": {"method": "Cahill and Pohl's formula, for comparison, with the speeds of sound from Voigt's averages of VASP's r²SCAN+rVV10 elastic constants. For those a learned potential proposed how the ions follow a strain.", "known_error": "It reads high. For about 35 chalcogenides, the value at 300 K was a median 1.3 times the measured one, and 1.1 to 2.1 for eight in ten. Such cells' Young's moduli average about 14% under the measured ones, so the speeds are probably a little low.", "longitudinal_and_transverse_speeds_km_per_s": [2.19, 1.18], "at_300_k_w_per_m_k": 0.24, "at_high_temperature_w_per_m_k": 0.24}, "thermodynamics": {"method": "Our harmonic sums over the same r²SCAN+rVV10 modes of our DFT code, at constant volume.", "known_error": "They weren't checked against measurements. They leave out anharmonicity, expansion, the glass transition and the configurational entropy.", "heat_capacity_j_per_g_k": {"100 K": 0.187, "150 K": 0.219, "200 K": 0.238, "250 K": 0.249, "300 K": 0.257, "400 K": 0.266, "500 K": 0.271, "600 K": 0.274}, "vibrational_entropy_at_300_k_j_per_k_and_mole_of_atoms": 41.1, "zero_point_energy_mev_per_atom": 31.6}, "vibrations": {"method": "Our sums over the same harmonic r²SCAN+rVV10 modes and Allen–Feldman diffusivities of our DFT code, with the cells pooled. A participation ratio is 1 where all atoms share a mode's energy equally.", "known_error": "They weren't checked against measurements. In four cells of various glasses, VASP's wavenumbers agreed within about 5 cm⁻¹ (root mean square). So small a cell describes the lowest band poorly, and overstates a localised mode's participation ratio.", "columns": ["per cent of the modes", "their mean diffusivity in mm²/s", "per cent of the conductivity at 300 K", "their mean participation ratio at Γ", "per cent of the infrared intensity at Γ, by the Born charges of every cell"], "by_wavenumber_per_cm": {"0 to 50": [19.7, 0.273, 56.0, 0.35, 2.3], "50 to 100": [23.7, 0.122, 29.7, 0.32, 6.7], "100 to 150": [15.4, 0.048, 7.4, 0.2, 9.6], "150 to 200": [16.5, 0.029, 4.8, 0.15, 5.5], "200 to 250": [2.8, 0.006, 0.1, 0.09, 1.7], "250 to 300": [3.1, 0.007, 0.2, 0.07, 3.0], "300 to 350": [2.7, 0.009, 0.2, 0.06, 5.6], "350 to 400": [3.0, 0.007, 0.2, 0.04, 6.1], "400 to 450": [4.2, 0.013, 0.4, 0.06, 19.4], "450 to 500": [3.1, 0.028, 0.6, 0.08, 21.9], "500 to 550": [3.3, 0.013, 0.3, 0.07, 11.6], "550 to 600": [2.6, 0.006, 0.1, 0.05, 6.6]}}, "dielectric_response": {"method": "Perturbation theory in r²SCAN+rVV10 by our DFT code, on one shifted k-point, with the ions' part from the harmonic modes at Γ. One soft mode can dominate that part in a cell, so these are medians over every cell.", "known_error": "These weren't checked against measurements, and defect levels in a quenched cell's gap can inflate them. In 99 chalcogenide cells the electronic constant was a median 6% above that of a method in VASP, and the static one 9%. In every cell, the program warned that the k-points may be too few for this response.", "electronic_dielectric_constant": 9.67, "static_dielectric_constant": 18.5, "mean_born_charges_e": {"S": -1.75, "Sb": 2.59, "Si": 2.54, "Te": -0.64}}, "run_times": ["r²SCAN+rVV10 relaxation, perturbation theory with a field and Allen–Feldman sums in our DFT code, 6 runs (100 atoms): 855 to 1,155 s each on 16 vCPUs (AMD EPYC)."]}